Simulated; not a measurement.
{"formula": "Ca2Sb2O7", "space_group": "Imma", "property": "point defect", "of": {"defect": "Si on Sb's site", "site": ["Sb", "4d", 0.25, 0.25, 0.75]}, "method": {"name": "r²SCAN supercell at one k-point, searched from several starting structures in PBEsol, relaxed in VASP, given its energies by single points in our DFT code, corrected for its size, and set against HSE06's band edges", "program": "VASP 6.6.1 for the supercells' structures, with our DFT code for their energies, our DFT code for the band edges and the permittivity, and pydefect 0.10.1 for the correction", "known_error": "Twenty-four acceptors' levels were 0.26 eV from measured ones on average, and mostly too deep, and localised holes were up to 0.8 eV too deep; formation energies were 0.5 eV off for Schottky and Frenkel pairs, nearly all in halides, and a like calculation of neutral oxygen vacancies was 0.8 eV off. All those tests but the oxygen vacancies' had VASP's energies for the supercells, and not our DFT code's. The cells weren't relaxed again in our DFT code, which would usually change the energies only slightly. A capture's relaxation and emission peak are more sensitive to that."}, "notes": ["This Si has no valence electron left to give once the defect's charge is −1, so at +1 the further holes are on the host's atoms. Only the nearest neighbours are listed, so longer bonds may be left out. HSE06 often makes so wide a gap too narrow, by a few tenths of an eV or, in the widest, by over 2 eV, so levels may lie further from one edge or both than is given, and one just inside the true gap may be missed. The edges' error also passes into the formation energies of charged states, and of those with a shallow or localised carrier.", "The remaining notes are on the crystal's structure and ground state.", "The gap in r²SCAN is typically 20 to 30% too narrow, by our tests."], "caution": "The crystal's structure or ground state is in some doubt; see the notes after the results.", "values": {"host_band_gap_eV": 3.78, "stable_charges": null, "transition_levels": [{"charges": "+1/0", "above_valence_band_eV": null, "below_conduction_band_eV": null}, {"charges": "0/-1", "above_valence_band_eV": 1.41, "below_conduction_band_eV": 2.38, "kind": "hole localised at the defect"}], "formation_energy_with_fermi_level_at_valence_band_top_eV": {"+1": null, "0": 2.22, "-1": 3.62}, "formation_energy_with_fermi_level_in_mid_gap_eV": 1.73, "growth_for_these_energies": {"favours_the_defect": "most", "chemical_potentials_from_elements_at_0_K_eV": {"Si": -6.86, "Sb": -2.91}, "in_equilibrium_with": ["O₂ gas at 1000 K and 1 bar", "solid CaSiO₃ from the Materials Project"]}, "unpaired_electrons": {"+1": null, "0": 1, "-1": 0}, "capture_of_a_carrier": {"charge_before": 0, "captures": "electron", "zero_phonon_line_eV": 2.38, "relaxation_energy_eV": 1.43, "mean_phonon_energy_meV": 63, "huang_rhys_factor": 22.8, "classical_barrier_to_nonradiative_capture_eV": 0.16, "emission_peak_if_radiative_eV": 0.95, "emission_width_at_300_K_eV": 0.77}}, "structure": {"cell": {"a": 7.314, "b": 10.228, "c": 7.479}, "sites": [["Ca", "4a", 0, 0, 0], ["Ca", "4c", 0.25, 0.25, 0.25], ["Sb", "4b", 0, 0, 0.5], ["Sb", "4d", 0.25, 0.25, 0.75], ["O", "4e", 0, 0.25, 0.8472], ["O", "8h", 0, 0.0938, 0.2713], ["O", "16j", 0.2086, 0.1182, 0.5634]], "relaxed_in": "r²SCAN", "starting_structure": "a calculated one from the Materials Project"}, "ground_state": {"method": "r²SCAN", "program": "our DFT code", "energy_above_hull_meV_per_atom": 0, "magnetic_order": "none"}, "notes_on_the_results": {"notes": ["Charges from +3 to −1 were calculated, in a supercell of 88 atoms whose images lie 10.5 Å apart. There, at one mean-value k-point, away from Γ, VASP relaxed 16 defect structures with PBEsol, and then, with r²SCAN, the best at each charge that the defect held. A relaxation stops, often at its first step in the second functional, once it is predicted to gain under 4 meV more in the first or 8 meV in the second, and that gain is counted. One that runs out of steps may have up to 50 meV left. The size correction (after Kumagai and Oba) uses a static permittivity of 12 to 21 by axis. Of two sites it is on the one that is lowest at a charge of −1, by 1.02 eV in PBEsol. Its other charges were started only there, and on another site its levels may differ.", "Aligned by the mean electrostatic potential, HSE06's valence-band top lies 0.84 eV below r²SCAN's, and its conduction-band bottom 0.29 eV above r²SCAN's, whose gap is 2.65 eV with the supercell's settings. These values leave out spin–orbit coupling, which hardly changes the ground state's gap. Unless it is said below, a deep level stays put while those edges move, so its depth changes by that edge's shift.", "The formation energies and levels are from single points in our DFT code with r²SCAN, at the same k-point, on the structures that VASP relaxed: the perfect cell's and the defect's at charges of +3, +2, +1, 0 and −1, and also as the trapped hole distorts it. The elements' energies are our DFT code's too, as the chemical potentials are. The structures, the spins, the orbitals that decide which states count and the relaxation that follows a capture are VASP's. So are r²SCAN's own gap and band edges above, and the energy by which the perfect crystal traps a carrier, which therefore compares only roughly with the energies here.", "The level (+1/0) isn't settled, since if the localised hole comes out too deep, it comes out too near the valence band. At the level (0/−1) the hole is localised on a pair of O that were 2.62 Å apart. Its energy is taken from the orbital that it empties, in the distorted cell with that orbital filled, since r²SCAN would spread it out, and moves with the valence-band top from r²SCAN to HSE06.", "At a charge of −1, it has 6 O at 1.82 Å, where Sb had 6 O at 1.97 Å. At a charge of +1, it has 6 O at 1.71 to 1.90 Å, where Sb had 6 O at 1.97 Å, and one O atom has moved 1.2 Å off its site, and two O have formed a bond of 1.53 Å. At a charge of 0 the defect has the localised hole. It is shared by two O, which close from 2.62 to 2.29 Å and hold 44% and 41% of its orbital.", "At a charge of 0 the defect can capture an electron from the conduction-band bottom, which frees 2.38 eV. The atoms then move, by 3.4 amu^½ Å in mass-weighted distance, and give 1.43 eV to phonons, so the emission peaks at 0.95 eV. Of that relaxation, 0.42 eV is the correction for the cell's size, mostly for the ions' polarisation beyond it. The motion and its forces are only those within the cell. By the forces that set off that motion, the phonons' mean energy is 63 meV, and so the Huang–Rhys factor is 23. That makes the band 0.70 eV wide at half its height in the cold, and 0.77 eV at 300 K. The two states' parabolas cross 0.16 eV up, which is the classical barrier to capture without light. Any error in HSE06's gap passes into these energies. Stiff modes rule the phonons' mean energy, so the Huang–Rhys factor is a lower bound. In our tests in GaN, this method's emission peaks were 0.15 to 0.9 eV too low.", "A state at a charge of +2 isn't counted, since this method can't put a further, loosely held hole on the same footing as the trapped first one.", "By this method a hole also traps itself in the perfect crystal, by 0.66 eV, so no more than the rest of its depth binds it to the defect.", "O₂ is taken as no richer than at 1000 K and 1 bar, and all else is at 0 K. With the Fermi level less than 0.16 eV below the conduction-band bottom its energy is below zero, so it would form until it had pushed the Fermi level back.", "With two or more holes, this defect may have a lower structure than the search found, since two O atoms can then bond, and not every pair was tried. So the values that this is likeliest to change aren't given, and the others are for the structures that were found.", "The remaining notes are on the crystal's structure and ground state.", "Only estimates put some other structures of this formula higher, so one may still be lower. They rest partly on a stored DFT result in our DFT code's r²SCAN+rVV10, shifted by a fit to the scale of our DFT code's r²SCAN, and partly on structures that a learned potential relaxed, and DFT didn't."]}, "run_times": {"this_property": ["Our DFT code, r²SCAN single point, 8 runs: from 6 s (22 atoms, 45 k-points) to 2.5 min (88 atoms, 1 k-point, spin-polarised) on 4 vCPUs (Intel Xeon), summing to 8.7 min.", "Our DFT code, HSE06 single point with band energies (22 atoms, 45 k-points, bands at 2 k-points): 1.9 min on 16 vCPUs (AMD EPYC).", "Our DFT code, r²SCAN single point with band energies, 2 runs (22 atoms, 4×4×4 k-mesh): 14 s (bands at 4 k-points) and 29 s (bands at 14 k-points) on 4 vCPUs (Intel Xeon).", "Our DFT code, r²SCAN DFPT Γ-point phonons, permittivity and Born charges with their ground state (22 atoms, 45 k-points, further k-points of its own for the field's response): 55 s on 16 vCPUs (AMD EPYC).", "pydefect, finite-size charge corrections, 25 runs: 2 to 5 s each on 4 vCPUs, summing to 70 s.", "Its runs, timed or not, include those on the perfect crystal, and any on an element, but not those behind its hull of competing phases."]}}